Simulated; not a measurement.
{"formula": "Zr4GaSb", "space_group": "P4/mcc", "property": "Bader charges", "method": {"name": "r²SCAN, with Bader's analysis of the density", "program": "our DFT code", "known_error": "In our tests on over 100 crystals, our DFT code's and VASP's mean charges of an element differed by 0.01 e in the median, and by about 0.3 e at most, in perchlorates, where our DFT code's match a calculation with all the electrons."}, "notes": ["A Bader charge is not an oxidation state: in a salt it's usually smaller, and in an alloy it also counts how the atoms share the space.", "Our own script averages the atoms' charges, and gives any maximum of the density on a bond between two like atoms of a non-metal or metalloid to those atoms.", "Electrons between the atoms, as in an electride, count as an atom's unless the density has a maximum there.", "The values leave out spin–orbit coupling."], "values": {"mean_charges_e": {"Zr": 0.76, "Ga": -1.64, "Sb": -1.41}, "mean_basin_volumes_Å3": {"Zr": 19.8, "Ga": 22.9, "Sb": 27.2}}, "structure": {"cell": {"a": 6.777, "c": 5.635}, "sites": [["Zr", "8m", 0.1445, 0.3386, 0], ["Ga", "2a", 0, 0, 0.25], ["Sb", "2c", 0.5, 0.5, 0.25]], "relaxed_in": "r²SCAN", "starting_structure": "a calculated one from the Alexandria database"}, "ground_state": {"method": "r²SCAN", "program": "our DFT code", "energy_above_hull_meV_per_atom": 81, "magnetic_order": "none"}, "run_times": {"this_property": ["Our DFT code, r²SCAN single point with Bader charges (12 atoms, 360 k-points): 55 s on 4 vCPUs (Intel Xeon)."]}}